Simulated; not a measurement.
{"formula": "BaPtF", "space_group": "R-3m", "property": "refractive index and optical absorption", "method": {"name": "r²SCAN with spin–orbit coupling, by independent particles, with the shift that would give HSE06's gap without the coupling, and without excitons, local fields or phonons", "program": "dft", "known_error": "In our tests it missed 15 measured gaps of compounds of Tl, Pb or Bi by 0.4 eV on average, mostly too low, and eight refractive indices were 4% too high."}, "notes": ["Each transition is smeared by 0.1 eV, which limits how well an onset is placed.", "The onsets share the error of HSE06's gap. We have no test on such crystals, and in our tests on nine compounds of Pd, Pt or Ir without moments, none an oxide, fluoride or chloride, HSE06 missed the measured gap by 0.3 eV on average, either way."], "caution": "Some of these results are doubtful; see the notes after them.", "structure": {"cell": {"a": 4.382, "c": 25.036}, "sites": [["Ba", "6c", 0, 0, 0.0934], ["Pt", "6c", 0, 0, 0.3346], ["F", "6c", 0, 0, 0.2007]], "relaxed_in": "r²SCAN", "starting_structure": "a calculated one from the Alexandria database"}, "values": {"refractive_index_at_long_wavelengths": 3.1, "electronic_permittivity": 9.97, "refractive_index_at_589_nm": 3.28, "refractive_index_at_589_nm_by_polarisation": {"across c": 3.72, "along c": 2.41}, "birefringence_at_long_wavelengths": 1.255, "birefringence_at_589_nm": 1.307, "abbe_number": null, "onset_of_direct_absorption_at_1_per_μm_eV": 1.4, "onset_above_band_gap_eV": 0.66, "onset_of_direct_absorption_at_10_per_μm_eV": 1.59, "direct_absorption_at_589_nm_per_μm": 21, "efficiency_of_an_ideal_solar_cell_0.5_μm_thick_by_direct_absorption_percent": 13.8}, "ground_state": {"method": "r²SCAN", "program": "dft", "energy_above_hull_meV_per_atom": 66, "magnetic_order": "none"}, "notes_on_the_results": {"notes": ["Every transition is moved up by 0.31 eV, which without the coupling would make the least direct gap 1.58 eV, as in HSE06. The coupling narrows r²SCAN's least direct gap by 0.27 eV, to 1.00 eV, which the shift makes 1.31 eV. It narrows r²SCAN's band gap by 0.05 eV, and the same change turns the 0.79 eV in HSE06 into 0.74 eV.", "Some polarisation reaches 1 per μm at 1.37 eV, and at 2.15 eV all of them do, a spread of 0.78 eV. By axis, it is first reached at 1.37 eV across c and 2.15 eV along c.", "Up to 8 eV, the mean ε₂, smoothed by 0.1 eV, has peaks of 12 at 1.8 eV, 15 at 2.6 eV and 3.4 at 6.4 eV.", "Light of 589 nm lies above the direct gap, so the index there is the real part of a complex one, which we haven't tested and which can change fast with the wavelength. The mean index rises by 0.0969 from 656 to 486 nm, for an Abbe number of 23.6, which doesn't count, since the crystal absorbs at or near those wavelengths.", "The mean indices, the absorption, its onsets and the efficiency are from n and k averaged over the three principal polarisations, whose permittivities are the eigenvalues of the complex tensor. The electronic permittivity is the mean of those eigenvalues in the static limit, and so needn't be the mean index squared. At 589 nm the three polarisations have indices of 2.41, 3.72 and 3.72, and coefficients 4πk/λ of 0.95, 32 and 32 per μm. Where the polarisations differ much, a real film or powder can be far from their mean, depending on its grains' size and orientation.", "Sunlight (AM1.5G) offers 58.1 mA/cm² above the band gap of 0.74 eV, of which a film 500 nm thick on a mirror, with no reflection at its front, absorbs 33.3 by direct transitions. With only the radiative loss of a perfect absorber with that gap, a film's efficiency would be 13.8%. With so indirect a gap a real film also absorbs with a phonon's help, as silicon does, and could be far more efficient.", "Without the coupling, by the same functional and shift, absorption would reach 1 per μm at 1.58 eV, which is 0.79 eV above its band gap of 0.79 eV; the spread between polarisations would be 1.59 eV; at 589 nm the absorption would be 27 per μm and the index 3.93; a film's efficiency would be 11.7%.", "The remaining notes are on the crystal's structure and ground state.", "In our tests on compounds of Rh, Ir, Pd, Pt or Au with oxygen or a halogen, so narrow a gap in r²SCAN was typically 45 to 65% narrower than HSE06's, which may itself be too wide."]}, "run_times": {"this_property": ["r²SCAN single point (6 atoms, 81 k-points): 6 s on 4 vCPUs (AMD EPYC).", "HSE06 single point with band energies (6 atoms, 108 k-points, bands at 4 k-points): 17 s on 16 vCPUs (AMD EPYC).", "HSE06 single point (6 atoms, 108 k-points): 11 s on 16 vCPUs (AMD EPYC).", "r²SCAN+SOC single point with band energies (6 atoms, 108 k-points, with a search for the band edges over many further k-points): 6 s on 16 vCPUs (AMD EPYC).", "r²SCAN+SOC single point with independent-particle optics (6 atoms, 256 k-points, 16,384-point k-mesh for the optics, 164 bands): 8.2 min on 16 vCPUs (AMD EPYC).", "r²SCAN single point with independent-particle optics (6 atoms, 256 k-points, 16,384-point k-mesh for the optics, 82 bands): 52 s on 16 vCPUs (AMD EPYC).", "r²SCAN single point with independent-particle optics (6 atoms, 256 k-points, 82 bands, k·p interpolation between the k-points): 37 s on 4 vCPUs (AMD EPYC).", "Together these used 2.6 vCPU-hours."]}}